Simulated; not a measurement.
{"formula": "InNbO4", "space_group": "P2/c", "property": "the elastic constants, and the bulk, shear and Young's moduli, in a hybrid", "method": {"name": "small strains in a hybrid, starting from the crystal as relaxed in r²SCANh", "program": "dft", "run_in": "r²SCANh", "as_run": ["The DFT code strained the relaxed crystal in r²SCANh. Its stresses are corrected for a coarse k-mesh by runs of r²SCAN."], "in_general": "The crystal is strained slightly along each independent direction, in the hybrid that relaxed it and its own magnetic order. Each cell's atoms are relaxed on a coarse k-mesh, and r²SCAN's change of stress on a fine one corrects for that, except in a magnetic or correlated insulator, or where a strain nearly closes r²SCAN's gap. The moduli are Hill's means at 0 K. The DFT code relaxes the crystal and each strained cell's atoms, and gives the stresses. Our own scripts combine them and fit the constants."}, "notes": ["The DFT code strained the relaxed crystal in r²SCANh. Its stresses are corrected for a coarse k-mesh by runs of r²SCAN."], "values": {"bulk_modulus_in_GPa": 189, "shear_modulus_in_GPa": 71, "Young's_modulus_in_GPa": 189}, "structure": {"cell": {"a": 4.845, "b": 5.777, "c": 5.139, "beta": 91.05}, "sites": [["In", "2e", 0, 0.1811, 0.25], ["Nb", "2f", 0.5, 0.6782, 0.25], ["O", "4g", 0.2403, 0.119, 0.5985], ["O", "4g", 0.2853, 0.3971, 0.0614]], "relaxed_in": "r²SCANh", "starting_structure": "a measured one from the Crystallography Open Database"}, "notes_on_the_results": {"notes": ["Elastic constants in GPa (atoms relaxed under strains of about 1%, x along a and y in the plane of a and b): C₁₁ = 280, C₁₂ = 157, C₁₃ = 161, C₂₂ = 258, C₂₃ = 117, C₃₃ = 307, C₄₄ = 72.7, C₅₅ = 96.9, C₆₆ = 62.4, C₁₅ = 0.6, C₂₅ = −9.9, C₃₅ = 19.7, C₄₆ = −16.0.", "A polycrystal, by Hill's mean: bulk modulus 189 GPa, shear modulus 70.9 GPa, Young's modulus 189 GPa, Poisson's ratio 0.33.", "Held at r²SCANh's lattice and not its own, and with its atoms relaxed, r²SCAN gives a bulk modulus of 188 GPa and a shear modulus of 69.1 GPa."]}, "run_times": {"this_calculation": ["r²SCAN relaxation in a fixed cell for the elastic constants, 9 runs (12 atoms, 150 k-points): from 7 s (5 steps) to 45 s (6 steps) on 16 vCPUs, summing to 2.0 min.", "r²SCANh relaxation in a fixed cell for the elastic constants, 8 runs (12 atoms, 24 k-points): from 8 s (4 steps) to 22 s (5 steps) on 16 vCPUs, summing to 88 s.", "r²SCAN single point for the elastic constants, 16 runs (12 atoms): from 3 s (24 k-points) to 9 s (150 k-points) on 4 vCPUs (AMD EPYC), summing to 84 s.", "Together these used 61 vCPU-minutes."]}}